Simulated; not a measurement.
{"formula": "LaAuO2", "space_group": "Immm", "property": "phonon spectrum", "method": {"name": "harmonic phonons by finite displacements in r²SCAN", "program": "The DFT code for the forces and phonopy 4.13 for the interpolation, with our own scripts for the force constants and sums", "known_error": "In our tests of r²SCAN on insulators without moments, the highest optical frequency at Γ, without any longitudinal shift, was typically 1.3% from the measured one (91 crystals) and the entropy at 298 K 1.2% (62), with nine in ten within about 6 and 4%, but one soft polar mode was 30% too low."}, "notes": ["The force constants are from frozen waves at 5 distinct wavevectors, on a superlattice that is at least 7 Å across.", "The LO–TO splitting is from Born charges and ε∞ found by perturbation theory with r²SCAN.", "The optical frequencies at Γ are without the shift of the longitudinal modes.", "The sums over the modes are given whether or not the crystal survives to each temperature, and leave out anharmonicity and thermal expansion.", "An instability between the calculated wavevectors could be missed, as could a weak one to a uniform strain.", "The Debye temperature is that of a Debye spectrum with the same mean frequency, and can lie far from the usual one, which rests on the sound waves.", "The dispersion's lines are in the reciprocal axes of the conventional cell, and run from Γ up to the wave that doubles the primitive cell. A point with * is interpolated, which is least sure for the lowest branches, and can make a real mode imaginary. At ζ = 0 the longitudinal modes have their shift for that direction. On a superlattice under 10 Å across, a low mode with * can be off by half or more, as one was in our test of HfVGe. Here the interpolation may well make the lowest modes too soft.", "Wavevectors q are in the reciprocal axes of the conventional cell.", "The values leave out spin–orbit coupling.", "The remaining notes are on the crystal's structure and ground state.", "In our tests on compounds of Rh, Ir, Pd, Pt or Au with oxygen or a halogen, the gap in r²SCAN was typically 30 to 50% narrower than HSE06's, which may itself be too wide.", "With spin–orbit coupling a gap in r²SCAN is usually too narrow, so it needn't be nearer the real one than the gap without."], "caution": "Some of these results are doubtful; see the notes after them.", "values": {"has_imaginary_modes": false, "highest_frequency_cm-1": 670, "optical_frequencies_at_gamma_cm-1": [67, 78, 94, 96, 99, 112, 124, 168, 193, 228, 232, 254, 282, 293, 323, 371, 435, 540, 559, 577, 630], "highest_longitudinal_frequency_at_gamma_cm-1": 670, "frequencies_at_zone_boundary_cm-1": {"q = (0, 0, 1)": [33, 34, 60, 60, 63, 87, 96, 111, 116, 125, 153, 206, 235, 251, 281, 285, 286, 297, 338, 452, 516, 598, 649, 650], "q = (0, 1/2, 1/2)": [46, 51, 58, 67, 82, 85, 85, 101, 113, 131, 169, 174, 235, 258, 293, 293, 312, 312, 407, 408, 547, 582, 607, 618], "q = (1/2, 0, 1/2)": [49, 56, 63, 80, 80, 99, 107, 122, 129, 132, 190, 190, 241, 253, 289, 297, 321, 330, 378, 396, 548, 572, 588, 615], "q = (1/2, 1/2, 0)": [55, 60, 62, 72, 73, 95, 107, 112, 117, 138, 191, 199, 256, 279, 294, 302, 321, 331, 350, 389, 554, 581, 583, 597]}, "dispersion_cm-1": {"(ζ, 0, 0)": {"ζ = 0": [0, 0, 0, 67, 78, 96, 99, 108, 112, 124, 168, 193, 228, 232, 254, 293, 323, 371, 398, 435, 540, 559, 577, 630], "ζ = 1/4*": [24, 41, 60, 64, 76, 98, 100, 114, 133, 152, 175, 177, 228, 237, 296, 297, 311, 349, 399, 410, 553, 561, 570, 626], "ζ = 1/2*": [57, 62, 63, 65, 82, 97, 111, 120, 128, 133, 190, 193, 238, 252, 290, 300, 309, 346, 366, 404, 550, 570, 585, 616], "ζ = 3/4*": [58, 62, 65, 69, 86, 90, 97, 98, 127, 148, 168, 187, 254, 268, 282, 286, 289, 328, 346, 423, 527, 589, 620, 624], "ζ = 1": [33, 34, 60, 60, 63, 87, 96, 111, 116, 125, 153, 206, 235, 251, 281, 285, 286, 297, 338, 452, 516, 598, 649, 650]}, "(0, ζ, 0)": {"ζ = 0": [0, 0, 0, 67, 78, 94, 99, 104, 112, 124, 168, 193, 228, 232, 254, 282, 323, 371, 396, 435, 540, 566, 577, 630], "ζ = 1/4*": [13, 21, 46, 67, 75, 95, 102, 105, 105, 139, 154, 189, 227, 246, 261, 282, 322, 354, 412, 424, 538, 571, 591, 623], "ζ = 1/2*": [31, 41, 64, 67, 76, 82, 100, 101, 119, 127, 171, 171, 227, 272, 281, 282, 317, 325, 386, 433, 536, 585, 613, 613], "ζ = 3/4*": [49, 52, 54, 62, 65, 83, 83, 110, 117, 141, 144, 198, 232, 281, 283, 292, 295, 306, 337, 447, 525, 599, 623, 637], "ζ = 1": [33, 34, 60, 60, 63, 87, 96, 111, 116, 125, 153, 206, 235, 251, 281, 285, 286, 297, 338, 452, 516, 598, 649, 650]}, "(0, 0, ζ)": {"ζ = 0": [0, 0, 0, 67, 78, 94, 96, 99, 112, 124, 190, 193, 228, 232, 254, 282, 293, 323, 371, 436, 559, 577, 630, 670], "ζ = 1/4*": [9, 9, 37, 66, 79, 88, 89, 103, 114, 123, 187, 194, 232, 237, 251, 284, 291, 320, 366, 439, 548, 585, 632, 668], "ζ = 1/2*": [18, 19, 63, 72, 77, 79, 83, 102, 116, 120, 177, 199, 241, 245, 252, 286, 289, 312, 354, 445, 532, 593, 637, 663], "ζ = 3/4*": [28, 28, 61, 66, 68, 85, 98, 103, 116, 119, 163, 204, 238, 249, 269, 282, 295, 300, 342, 450, 520, 597, 643, 656], "ζ = 1": [33, 34, 60, 60, 63, 87, 96, 111, 116, 125, 153, 206, 235, 251, 281, 285, 286, 297, 338, 452, 516, 598, 649, 650]}}, "density_of_states": {"bin_width_cm-1": 40, "percent_of_modes": [2, 18, 15, 8, 8, 2, 8, 12, 5, 4, 2, 0, 0, 4, 7, 5, 0]}, "mean_frequency_cm-1": 253, "mean_frequency_by_element_cm-1": {"La": 137, "Au": 95, "O": 391}, "debye_temperature_of_the_mean_frequency_K": 486, "widest_gap_cm-1": 64, "branch_groups": [{"branches": 12, "range_cm-1": [0, 206], "kinetic_energy_percent": {"Au": 48, "La": 48}}, {"branches": 8, "range_cm-1": [226, 452], "kinetic_energy_percent": {"O": 95}}, {"branches": 4, "range_cm-1": [516, 670], "kinetic_energy_percent": {"O": 95}}], "zero_point_energy_meV_per_atom": 47.1, "vibrational_free_energy_meV_per_atom": {"50 K": 46, "100 K": 42, "200 K": 25, "298 K": -1, "600 K": -120, "1000 K": -336}, "vibrational_entropy_J_per_K_mol_atoms": {"50 K": 4.2, "100 K": 10.8, "200 K": 21.5, "298 K": 29.5, "600 K": 45.4, "1000 K": 57.8}, "isochoric_heat_capacity_J_per_K_mol_atoms": {"50 K": 6.8, "100 K": 12.4, "200 K": 18.5, "298 K": 21.3, "600 K": 23.9, "1000 K": 24.5}, "isochoric_specific_heat_at_298_K_J_per_g_K": 0.231, "mean_on_site_force_constant_N_per_m": {"La": 185, "Au": 197, "O": 164}, "rms_displacement_along_one_axis_at_298_K_Å": null, "rms_displacement_along_one_axis_at_0_K_Å": null, "rms_displacement_by_axis_at_298_K_Å": null}, "structure": {"cell": {"a": 3.843, "b": 6.301, "c": 12.372}, "sites": [["La", "4i", 0, 0, 0.3016], ["Au", "4g", 0, 0.247, 0], ["O", "8l", 0, 0.2596, 0.1627]], "relaxed_in": "r²SCAN", "starting_structure": "a calculated one from the Alexandria database"}, "ground_state": {"method": "r²SCAN", "program": "dft", "energy_above_hull_meV_per_atom": 76, "magnetic_order": "none"}, "notes_on_the_results": {"notes": ["No mode is imaginary at the wavevectors that were calculated. Between them the interpolation dips to 6i cm⁻¹ in a few modes, which is probably its own error.", "The zone's boundary is listed only where a wave doubles the cell. The softest mode there has 80% of its kinetic energy on La and 20% on O, and moves the atoms mostly along a.", "The displacements are unsettled and may be far off, and the sums at 50 to 200 K are less sure than the rest, since they rest on the longest waves, which the interpolation makes too soft.", "The remaining notes are on the crystal's structure and ground state.", "Another structure of this formula, one from the Materials Project in space group P6_3/mmc, lies 14 meV per atom below the crystal."]}, "run_times": {"this_property": ["r²SCAN single point, 9 runs (8 atoms, 192 k-points): 12 to 30 s each on 4 vCPUs (AMD EPYC), summing to 3.7 min.", "r²SCAN single point, 26 runs (16 atoms, 96 k-points): 15 to 27 s each on 16 vCPUs, summing to 7.8 min.", "r²SCAN DFPT permittivity and Born charges with their ground state (8 atoms, 120 k-points, 360-point k-mesh for the density and further k-points of its own for the field's response): 79 s on 16 vCPUs (AMD EPYC).", "phonopy, phonon spectrum and thermal properties from given force constants (8 atoms): 3 s on 4 vCPUs (AMD EPYC).", "phonopy, phonon density of states from given force constants (8 atoms): 3 s on 4 vCPUs (AMD EPYC).", "phonopy, phonon dispersion from given force constants (8 atoms): 2 s on 4 vCPUs (AMD EPYC).", "Together these used 2.7 vCPU-hours."]}}